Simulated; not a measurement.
{"formula": "Ca4GdO(BO3)3", "space_group": "Cm", "property": "relaxed structure and formation energy", "method": {"name": "r²SCAN", "program": "dft", "known_error": "On oxides and halides in our tests, it missed measured formation enthalpies by 0.07 eV per atom and volumes by 1% on average. Its competing phases and elements may have used any of our builds. Put on one zero, their energies agreed within 0.13 meV per atom in nine of ten, but about one magnetic run in fifty ended in another state."}, "notes": ["The hull is built from a list of measured and predicted phases of these elements, in the same method. Most of those were relaxed by a learned potential and then loosely by DFT, which in a few left the potential's cell as it was.", "A label such as Ca1 counts that element's sites, in the structure's order.", "Our list of phases has no other structure of this formula, so none was compared.", "Its gap is called direct or indirect in the zone of the magnetic cell, which is twice as large as the crystal's primitive cell and folds its bands.", "The gap in r²SCAN is typically 20 to 30% too narrow, by our tests.", "r²SCAN can choose the wrong magnetic order, or give one to a crystal that really has none."], "caution": "Some of these results are doubtful; see the notes after them.", "structure": {"cell": {"a": 8.077, "b": 15.998, "c": 3.552, "beta": 101.28}, "sites": [["Ca", "4b", 0, 0.1127, 0], ["Ca", "4b", 0.1227, 0.3175, 0.3293], ["Gd", "2a", 0.3592, 0, 0.6728], ["B", "2a", 0.7341, 0, 0.3733], ["B", "4b", 0.3093, 0.1944, 0.7549], ["O", "2a", 0.1855, 0, 0.0924], ["O", "2a", 0.5599, 0, 0.2765], ["O", "4b", 0.1521, 0.1718, 0.5572], ["O", "4b", 0.3201, 0.4253, 0.4214], ["O", "4b", 0.3279, 0.269, 0.9502], ["O", "4b", 0.4472, 0.1429, 0.7527]], "relaxed_in": "r²SCAN", "before_relaxation": {"source": "a measured one from the Crystallography Open Database", "space_group": "Cm", "cell": {"a": 8.078, "b": 15.981, "c": 3.552, "beta": 101.26}, "sites": [["Ca", "4b", 0, 0.1127, 0], ["Ca", "4b", 0.1203, 0.3184, 0.3258], ["Gd", "2a", 0.3585, 0, 0.6737], ["B", "2a", 0.7347, 0, 0.3748], ["B", "4b", 0.3076, 0.1944, 0.7556], ["O", "2a", 0.1844, 0, 0.0949], ["O", "2a", 0.5609, 0, 0.2824], ["O", "4b", 0.151, 0.1724, 0.5591], ["O", "4b", 0.3196, 0.4254, 0.4227], ["O", "4b", 0.3275, 0.2684, 0.951], ["O", "4b", 0.4447, 0.143, 0.7518]]}}, "values": {"formation_energy_eV_per_atom": -3.217, "energy_above_hull_meV_per_atom": 0, "cohesive_energy_eV_per_atom": 6.51, "band_gap_eV": 4.95, "gap_is_direct": true, "least_direct_gap_eV": 4.95, "density_g_per_cm3": 3.76, "volume_Å3_per_atom": 12.5, "magnetic_order": "antiferromagnetic", "kind_of_order_is_decided_in_this_method": true, "net_moment_μB_per_formula_unit": 0.0, "dimensions_of_bonding": 3, "is_polar": true, "nearest_neighbours_Å": {"B–O": 1.37, "Gd–O": 2.24, "Ca–O": 2.32}, "neighbours": {"Ca1": "6 O at 2.32 to 2.37 Å [CaO₆ octahedron, angles 80 to 101°]", "Ca2": "7 O at 2.33 to 2.85 Å [1 more O at 2.96 Å]", "Gd": "6 O at 2.24 to 2.42 Å [GdO₆ octahedron, angles 76 to 104°; 2 more O at 3.20 Å]", "B1 and B2": "3 O at 1.37 to 1.39 Å", "O1": "2 Gd at 2.24 and 2.26 Å and 2 Ca at 2.33 Å", "O2": "1 B at 1.38 Å and 2 Gd at 2.35 and 2.42 Å", "O3 and O4": "1 B at 1.37 to 1.38 Å and 3 Ca at 2.32 to 2.46 Å", "O5": "1 B at 1.37 Å and 4 Ca at 2.33 to 2.85 Å", "O6": "1 B at 1.39 Å, 2 Ca at 2.34 and 2.35 Å and 1 Gd at 2.39 Å"}, "shortest_distances_of_other_pairs_Å": {"Ca–B": 2.75, "Ca–Ca": 3.55, "Gd–Gd": 3.55, "Ca–Gd": 3.79}, "lowest_mixture_of_other_formulas": [{"formula": "Ca3(BO3)2", "space_group": "R-3c", "share_of_atoms": 0.611, "formation_energy_eV_per_atom": -3.146, "structure_is_from": "the Materials Project"}, {"formula": "CaGdO(BO3)", "space_group": "Pnma", "share_of_atoms": 0.389, "formation_energy_eV_per_atom": -3.325, "structure_is_by_analogy": true}], "energy_above_that_mixture_meV_per_atom": -1}, "measured": ["Measured at an unlisted temperature: a = 8.078 Å, b = 15.981 Å, c = 3.552 Å and β = 101.26° (Mougel et al., Journal of Materials Chemistry, 1998; COD 7209446). The relaxed volume is 0.1% larger. In the measured cell, the relaxed fractional coordinates put every atom within 0.03 Å of its measured place.", "Measured: density 3.736 g/cm³ (single crystal, calculated from X-ray cell).", "Measured: volume 12.49 Å³/atom (diffraction)."], "notes_on_the_results": {"notes": ["A learned potential took the relaxation's first steps, and DFT finished it. Its relaxation looked for no distortion of lower symmetry, except any that an order of spins or orbitals brings. A separate calculation of its harmonic phonons, in the same method, gave an imaginary mode. That may mean that the crystal would distort at 0 K, but in a metal or a magnet it can also be only an error of that calculation. These values are for the structure as given.", "Through its 6 O, Ca1 shares edges with 5 Ca, and corners with 2 Ca (Ca–O–Ca 102 to 124°), 2 Gd and 5 B. Through its 7 O, Ca2 shares edges with 5 Ca and 2 B, and corners with 5 Ca, 2 Gd and 3 B. Through its 6 O, Gd shares edges with 2 Gd, and corners with 8 Ca and 4 B. Through its 3 O, B1 shares corners with 6 Ca and 2 Gd. Through its 3 O, B2 shares edges with 2 Ca, and corners with 5 Ca and 1 Gd.", "The formation energy is relative to fcc Ca, ferromagnetic hcp Gd, α-rhombohedral B and O₂ molecules.", "The relaxed crystal is itself among the listed phases, one from the Materials Project, and the Materials Project or the COD lists a sample in its space group."]}, "run_times": {"relaxation_and_ground_state": ["r²SCAN single point, 4 runs (18 atoms, spin-polarised): from 18 s (32 k-points, light settings) to 28 s (48 k-points) on 4 vCPUs (AMD EPYC), summing to 96 s.", "r²SCAN single point, 8 runs (spin-polarised): from 12 s (36 atoms, 16 k-points, light settings) to 59 s (36 atoms, 96 k-points) on 16 vCPUs (AMD EPYC), summing to 3.0 min.", "r²SCAN relaxation (18 atoms, 48 k-points, spin-polarised, 5 steps): 14 s on 16 vCPUs (AMD EPYC).", "r²SCAN single point with band energies, 2 runs (36 atoms, 96 k-points, spin-polarised): 1.9 min (bands at 29 k-points) and 2.8 min (bands at 106 k-points) on 16 vCPUs (AMD EPYC).", "Together these used 2.2 vCPU-hours."]}}